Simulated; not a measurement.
{"series": "The ions of Mo(NtBu)ₙMe2, in the gas", "what_changes": "the number of NtBu ligands, n", "about": "These values are gathered from the members' own records, and the series may have further members that aren't given here. A pair of members is compared in the methods that have both. The methods disagree on it if two put it in opposite orders, each by more than any stated margin, and it's otherwise too close to tell if one is within that margin. Signs are counted likewise. A percentage is null where the mean size is within the margin. Agreement between methods doesn't show that they're right.", "quantities": [{"quantity": "the vertical ionisation energy, in eV", "methods_and_checks": ["Single points in PySCF, in a triple-zeta basis with diffuse functions (quadruple zeta for CCSD(T)), on ωB97X-D3(BJ) structures, with a shared spin–orbit shift and, unless the value is vertical, zero-point energy. A member may never have been made. The check that follows covers only the members that are marked as within it. On 24 measured vertical ionisation energies of transition metals' compounds (d⁰ and d¹⁰ halides and oxides, metallocenes and two carbonyls), ωB97M-V is off by a mean of 0.22 eV (2.3%), which passes the limit of 5% that was set beforehand, as do its trends."], "members": [{"member": "MoMe2", "ωB97M-V": 7.38, "PBE0-D3(BJ)": 7.49, "r²SCAN-D4": 7.61, "B2GP-PLYP-D3(BJ)": 7.46, "CCSD(T)": 7.55}, {"member": "Mo(NtBu)Me2", "note": "In the reference determinant of B2GP-PLYP-D3(BJ), Mo(NtBu)Me2⁺ at the neutral's structure is a mixture of spins (⟨S²⟩ is 0.98, against 0.75 for a pure doublet), which makes B2GP-PLYP-D3(BJ) less sure.", "ωB97M-V": 7.67, "PBE0-D3(BJ)": 7.62, "r²SCAN-D4": 7.49, "B2GP-PLYP-D3(BJ)": 7.77}, {"member": "Mo(NtBu)2Me2", "note": "In the reference determinant of B2GP-PLYP-D3(BJ), Mo(NtBu)2Me2⁺ at the neutral's structure is a mixture of spins (⟨S²⟩ is 1.06, against 0.75 for a pure doublet), which makes B2GP-PLYP-D3(BJ) less sure.", "ωB97M-V": 8.37, "PBE0-D3(BJ)": 7.99, "r²SCAN-D4": 7.79, "B2GP-PLYP-D3(BJ)": 8.75}], "agreement": {"margin": 0.05, "all methods": {"on_each_member's_sign": {"agree": 3, "disagree": 0}, "on_each_pair's_order": {"agree": 2, "disagree": 1}}, "PBE0-D3(BJ) against ωB97M-V": {"on_each_member's_sign": {"agree": 3, "disagree": 0}, "on_each_pair's_order": {"agree": 3, "disagree": 0}, "mean_difference": -0.107, "mean_absolute_difference_as_percent_of_the_mean_size": 2.3, "mean_absolute_difference_in_changes_between_members_as_percent_of_their_mean_size": 49.5}, "r²SCAN-D4 against ωB97M-V": {"on_each_member's_sign": {"agree": 3, "disagree": 0}, "on_each_pair's_order": {"agree": 2, "disagree": 1}, "mean_difference": -0.177, "mean_absolute_difference_as_percent_of_the_mean_size": 4.2, "mean_absolute_difference_in_changes_between_members_as_percent_of_their_mean_size": 81.8}, "B2GP-PLYP-D3(BJ) against ωB97M-V": {"on_each_member's_sign": {"agree": 3, "disagree": 0}, "on_each_pair's_order": {"agree": 3, "disagree": 0}, "mean_difference": 0.187, "mean_absolute_difference_as_percent_of_the_mean_size": 2.4, "mean_absolute_difference_in_changes_between_members_as_percent_of_their_mean_size": 30.3}}}, {"quantity": "the adiabatic ionisation energy, in eV", "methods_and_checks": ["Single points in PySCF, in a triple-zeta basis with diffuse functions (quadruple zeta for CCSD(T)), on ωB97X-D3(BJ) structures, with a shared spin–orbit shift and, unless the value is vertical, zero-point energy. A member may never have been made. Each ion has the lowest form that any start reached. Other isomers weren't searched for, and may lie lower. The check that follows covers only the members that are marked as within it. On 23 measured adiabatic ionisation energies of transition metals' compounds (small oxides, carbonyls, Cp compounds and three monofluorides), ωB97M-V is off by a mean of 0.22 eV (2.9%), which passes the limit of 5% that was set beforehand, as do its trends."], "members": [{"member": "MoMe2", "ωB97M-V": 7.31, "PBE0-D3(BJ)": 7.4, "r²SCAN-D4": 7.53, "B2GP-PLYP-D3(BJ)": 7.38, "CCSD(T)": 7.49}, {"member": "Mo(NtBu)Me2", "ωB97M-V": 6.39, "PBE0-D3(BJ)": 6.26, "r²SCAN-D4": 6.14, "B2GP-PLYP-D3(BJ)": 6.1}, {"member": "Mo(NtBu)2Me2", "note": "In the reference determinant of B2GP-PLYP-D3(BJ), Mo(NtBu)2Me2⁺ is a mixture of spins (⟨S²⟩ is 1.01, against 0.75 for a pure doublet), which makes B2GP-PLYP-D3(BJ) less sure.", "ωB97M-V": 7.72, "PBE0-D3(BJ)": 7.47, "r²SCAN-D4": 7.37, "B2GP-PLYP-D3(BJ)": 8.12}], "agreement": {"margin": 0.05, "all methods": {"on_each_member's_sign": {"agree": 3, "disagree": 0}, "on_each_pair's_order": {"agree": 2, "disagree": 1}}, "PBE0-D3(BJ) against ωB97M-V": {"on_each_member's_sign": {"agree": 3, "disagree": 0}, "on_each_pair's_order": {"agree": 3, "disagree": 0}, "mean_difference": -0.0967, "mean_absolute_difference_as_percent_of_the_mean_size": 2.2, "mean_absolute_difference_in_changes_between_members_as_percent_of_their_mean_size": 25.6}, "r²SCAN-D4 against ωB97M-V": {"on_each_member's_sign": {"agree": 3, "disagree": 0}, "on_each_pair's_order": {"agree": 2, "disagree": 1}, "mean_difference": -0.127, "mean_absolute_difference_as_percent_of_the_mean_size": 3.8, "mean_absolute_difference_in_changes_between_members_as_percent_of_their_mean_size": 42.9}, "B2GP-PLYP-D3(BJ) against ωB97M-V": {"on_each_member's_sign": {"agree": 3, "disagree": 0}, "on_each_pair's_order": {"agree": 3, "disagree": 0}, "mean_difference": 0.06, "mean_absolute_difference_as_percent_of_the_mean_size": 3.5, "mean_absolute_difference_in_changes_between_members_as_percent_of_their_mean_size": 51.9}}}, {"quantity": "the adiabatic electron affinity, in eV", "methods_and_checks": ["Single points in PySCF, in a triple-zeta basis with diffuse functions (quadruple zeta for CCSD(T)), on ωB97X-D3(BJ) structures, with a shared spin–orbit shift and, unless the value is vertical, zero-point energy. A member may never have been made. Each ion has the lowest form that any start reached. Other isomers weren't searched for, and may lie lower. The check that follows covers only the members that are marked as within it. On 36 measured adiabatic electron affinities of transition metals' compounds (mostly oxides and carbonyls, with only two halides), ωB97M-V is off by a mean of 0.20 eV (9.8%), which passes the limit of 12% that was set beforehand, as do its trends."], "members": [{"member": "MoMe2", "note": "The methods disagree on the spin of MoMe2⁻: the quartet is lower in ωB97M-V, by up to 0.02 eV. The relaxed MoMe2⁻ is taken as the sextet in every method.", "ωB97M-V": 0.53, "PBE0-D3(BJ)": 0.47, "r²SCAN-D4": 0.36, "B2GP-PLYP-D3(BJ)": 0.48, "CCSD(T)": 0.65}, {"member": "Mo(NtBu)Me2", "note": "The methods disagree on the spin of Mo(NtBu)Me2⁻: the quartet is lower in PBE0-D3(BJ) and r²SCAN-D4, by up to 0.05 eV. The relaxed Mo(NtBu)Me2⁻ is taken as the doublet in every method.", "ωB97M-V": 0.81, "PBE0-D3(BJ)": 0.61, "r²SCAN-D4": 0.64, "B2GP-PLYP-D3(BJ)": 0.83}, {"member": "Mo(NtBu)2Me2", "ωB97M-V": 0.96, "PBE0-D3(BJ)": 0.78, "r²SCAN-D4": 0.72, "B2GP-PLYP-D3(BJ)": 0.52}], "agreement": {"margin": 0.05, "all methods": {"on_each_member's_sign": {"agree": 3, "disagree": 0}, "on_each_pair's_order": {"agree": 1, "disagree": 1, "too_close_to_tell": 1}}, "PBE0-D3(BJ) against ωB97M-V": {"on_each_member's_sign": {"agree": 3, "disagree": 0}, "on_each_pair's_order": {"agree": 3, "disagree": 0}, "mean_difference": -0.147, "mean_absolute_difference_as_percent_of_the_mean_size": 19.1, "mean_absolute_difference_in_changes_between_members_as_percent_of_their_mean_size": 32.6}, "r²SCAN-D4 against ωB97M-V": {"on_each_member's_sign": {"agree": 3, "disagree": 0}, "on_each_pair's_order": {"agree": 3, "disagree": 0}, "mean_difference": -0.193, "mean_absolute_difference_as_percent_of_the_mean_size": 25.2, "mean_absolute_difference_in_changes_between_members_as_percent_of_their_mean_size": 16.3}, "B2GP-PLYP-D3(BJ) against ωB97M-V": {"on_each_member's_sign": {"agree": 3, "disagree": 0}, "on_each_pair's_order": {"agree": 1, "disagree": 1, "too_close_to_tell": 1}, "mean_difference": -0.157, "mean_absolute_difference_as_percent_of_the_mean_size": 22.2, "mean_absolute_difference_in_changes_between_members_as_percent_of_their_mean_size": 107.0}}}, {"quantity": "the peak of the total cross section for ionisation by electrons, in Å²", "methods_and_checks": ["The binary-encounter-Bethe (BEB) model, on PySCF's Hartree–Fock orbitals with its threshold moved to DFT's ionisation energy, or on G₀W₀'s levels from ωB97X-D3(BJ). Both have core potentials beyond Ne. On 1 measured peak cross section of a transition metal's compound, BEB on Hartree–Fock's levels is off by 0.30 Å² (2.0%), but that is too few to judge."], "members": [{"member": "MoMe2", "BEB on Hartree–Fock's levels": 12.1, "BEB on G₀W₀'s levels": 14.1}, {"member": "Mo(NtBu)Me2", "BEB on Hartree–Fock's levels": 23.3, "BEB on G₀W₀'s levels": 27.1}, {"member": "Mo(NtBu)2Me2", "BEB on Hartree–Fock's levels": 35.2, "BEB on G₀W₀'s levels": 40.8}], "agreement": {"BEB on G₀W₀'s levels against BEB on Hartree–Fock's levels": {"on_each_member's_sign": {"agree": 3, "disagree": 0}, "on_each_pair's_order": {"agree": 3, "disagree": 0}, "mean_difference": 3.8, "mean_absolute_difference_as_percent_of_the_mean_size": 16.1, "mean_absolute_difference_in_changes_between_members_as_percent_of_their_mean_size": 15.6}}}, {"quantity": "the mean static electronic polarisability, in Å³", "methods_and_checks": ["ωB97M-V without its VV10 term, in PySCF, with all electrons in x2c-TZVPPall and diffuse functions. The polarisability is the electronic part alone, from the dipole in small static fields. The check that follows covers only the members that are marked as within it. On 16 measured polarisabilities (of hydrides, halides, three metallocenes and OsO4), ωB97M-V is off by a mean of 0.31 Å³ (3.6%), which passes the limit of 6% that was set beforehand, as do its trends."], "members": [{"member": "MoMe2", "ωB97M-V": 12.5}, {"member": "Mo(NtBu)Me2", "ωB97M-V": 20.2}, {"member": "Mo(NtBu)2Me2", "ωB97M-V": 28.7}]}]}